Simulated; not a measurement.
{"formula": "Tl2SnAs2S6", "space_group": "P-3", "property": "dielectric response", "method": {"name": "r²SCAN perturbation theory for the field, and r²SCAN+rVV10 finite displacements for the vibrations, at 0 K", "program": "dft", "known_error": "In our tests against measurements, in r²SCAN, electronic permittivities of main-group and closed-shell compounds were typically 4% too high (65 crystals), and static ones under 20 were 4% off (85, mostly measured at room temperature)."}, "notes": ["In our tests on crystals that have gaps under 1.5 eV and no Pb or Bi, the electronic permittivity was up to 40% off.", "The indices and the reflectance, at normal incidence, hold well below the gap and above the vibrations, and the polarisability is by Clausius and Mossotti's relation. A single permittivity is a mean over directions, and the single index and the reflectance follow from the mean electronic permittivity. The principal indices are listed lowest first, and the birefringence is their spread.", "Tensors have x along a and y in the plane of a and b, and a Born tensor is that of the atom at its site's listed position, with a row for each direction of the field.", "The listed frequencies are harmonic, at Γ and transverse, with each degenerate set given once. Stability away from Γ wasn't calculated.", "The values leave out spin–orbit coupling.", "The remaining notes are on the crystal's structure and ground state.", "The gap in r²SCAN+rVV10 is typically 20 to 30% too narrow, by our tests."], "caution": "Some of these results are doubtful; see the notes after them.", "values": {"static_permittivity": 17.0, "electronic_permittivity": 7.73, "ionic_permittivity": 9.27, "refractive_index": 2.78, "principal_refractive_indices": [2.599, 2.867, 2.867], "birefringence": 0.268, "reflectance_below_the_gap": 0.222, "electronic_polarisability_Å3_per_formula_unit": 45.7, "static_permittivity_tensor": [[19.1, 0, 0], [0, 19.1, 0], [0, 0, 12.9]], "electronic_permittivity_tensor": [[8.22, 0, 0], [0, 8.22, 0], [0, 0, 6.76]], "born_charges_e": [{"site": "Tl", "mean": 2.09, "tensor": [[1.89, -0.08, 0], [0.08, 1.89, 0], [0, 0, 2.49]]}, {"site": "Sn", "mean": 4.73, "tensor": [[5.35, 0.42, 0], [-0.42, 5.35, 0], [0, 0, 3.49]]}, {"site": "As", "mean": 1.9, "tensor": [[2.39, -0.1, 0], [0.1, 2.39, 0], [0, 0, 0.92]]}, {"site": "S", "mean": -2.12, "tensor": [[-1.68, -0.1, -0.35], [-0.08, -2.96, -0.07], [-0.3, 0.25, -1.72]]}], "infrared_active_frequencies_cm-1": [42, 66, 114, 120, 130, 146, 264, 326, 335, 402], "permittivity_that_each_adds": [2.54, 1.52, 0.04, 1.12, 0.16, 2.37, 0.58, 0.29, 0.62, 0.03], "other_optical_frequencies_cm-1": [34, 41, 66, 84, 120, 152, 233, 312, 333, 398], "highest_polar_longitudinal_frequency_cm-1": 406}, "structure": {"cell": {"a": 6.685, "c": 7.155}, "sites": [["Tl", "2d", "1/3", "2/3", 0.3831], ["Sn", "1a", 0, 0, 0], ["As", "2d", "1/3", "2/3", 0.9253], ["S", "6g", 0.1203, 0.3347, 0.7679]], "relaxed_in": "r²SCAN+rVV10", "starting_structure": "a measured one from the Crystallography Open Database"}, "ground_state": {"method": "r²SCAN+rVV10", "program": "dft", "energy_above_hull_meV_per_atom": 0, "magnetic_order": "none"}, "notes_on_the_results": {"notes": ["The least direct gap is only 1.33 eV in r²SCAN+rVV10, whose gaps are usually too narrow, so the electronic permittivity and the figures that grow with it may be too large. In our tests r²SCAN's ε∞ was 7% above measurement in GaAs, but 29% in Cu₂O, whose band edge has d states.", "Of the 9.27 that the ions add to the mean permittivity, 2.54 comes from the vibration at 42 cm⁻¹ (kinetic energy 52% Tl, 21% As, 15% S and 11% Sn), 2.37 from that at 146 cm⁻¹ (49% S, 35% Sn and 15% As) and 1.52 from that at 66 cm⁻¹ (49% Tl, 28% S and 15% Sn). The polar vibrations' mean frequency, weighted by what each adds and taken over inverse squares, is 67 cm⁻¹.", "The lowest optical vibration's kinetic energy is 90% Tl, and the highest one's 77% S and 23% As.", "The structure's symmetry forbids piezoelectricity."]}, "run_times": {"this_property": ["r²SCAN+rVV10 finite-difference Γ-point phonons with their ground state (11 atoms, 96 k-points): 72 s on 16 vCPUs (AMD EPYC).", "r²SCAN DFPT permittivity and Born charges with their ground state (11 atoms, 96 k-points, further k-points of its own for the field's response): 35 s on 16 vCPUs (AMD EPYC).", "Together these used 29 vCPU-minutes."]}}